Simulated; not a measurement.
{"material": "amorphous Sn₃₉Al₃₁Ga₃₀ oxide", "family": "amorphous oxide semiconductors", "design": {"base": "Sn", "second": "Ga", "second_percent": 30, "third": "Al", "third_percent": 31, "fourth": null, "fourth_percent": 0}, "nominal_atomic_percent": {"Al": 11.5, "Ga": 11.13, "O": 62.89, "Sn": 14.47}, "method": "One cell of this glass, which learned potentials quenched from the melt and DFT then relaxed. One cell's values scatter about the glass's. Springs kept the hot anions from pairing. So fast a quench leaves more disorder than a real glass has, and the composition may really crystallise or unmix. VASP then calculated the cells in r²SCAN+rVV10 at one k-point, without spin. A cell counts as relaxed if no force is over 0.15 eV/Å. A learned potential proposes how the ions follow a strain or a field, and directions in which it slides are pinned. That can leave one cell's modulus a fifth too high. The moduli are Voigt's averages, an upper bound. Neighbours are counted within 1.32 times the cation's usual distance to its three nearest anions, and their means are over the cations. The mean bond length averages each kind of bond's median. The formation energy is from the elements' crystals and molecules, whose runs had their own cutoff and k-meshes, with no correction. The electrons' responses are plain r²SCAN's. The spectrum is of independent electrons on a finer mesh, with the empty bands raised by HSE06's shift. Tauc's line is fitted where α is 30,000 to 200,000 per cm, and no gap is given where it ends well below the cells' lowest transitions. The index is at 633 nm, from ε∞ in a finite field, with that spectrum's dispersion.", "check_against_measurements": {"summary": "Against measurements on dense films and bulk glasses of oxides and oxynitrides, this method's mean error, and its root-mean-square error in a change, were: density 1% low and 5% (45 cases); Young's modulus 18% low and 21% (29 cases); index 1% high and 3% (34 cases); dielectric constant κ 3% low and 37% (76 cases); Tauc gap 13% low and 23% (31 cases, and 1 with no value). Over amorphous materials of all sorts, they were 1% high and 2% for 50 bond lengths, and 1% high and 13% for 53 coordination numbers. No formation energy or thermal conductivity was compared.", "properties": {"density": {"bar": "met", "least_change_taken_as_resolved": "12%"}, "Young's modulus": {"bar": "missed, with an error in a change of 21% (23% among films), against a bar of 11% and 64% for predicting no change", "least_change_taken_as_resolved": "26%"}, "refractive index": {"bar": "missed, with an error in a change of 4.1% among films, against a bar of 3.5% and 19% for predicting no change", "least_change_taken_as_resolved": "7%"}, "dielectric constant κ": {"bar": "missed, with an error in a change of 37% (45% among films), against a bar of 15% and 90% for predicting no change", "least_change_taken_as_resolved": "57%"}, "mean bond length": {"bar": "missed, with an error in a change of 2.7% among films, against a bar of 2% and 22% for predicting no change", "least_change_taken_as_resolved": "4%"}, "mean coordination number": {"bar": "missed, with an error in a change of 13% (15% among films), against a bar of 10% and 69% for predicting no change", "least_change_taken_as_resolved": "17%"}}}, "atoms_in_the_cell": {"Al": 11, "Ga": 11, "O": 61, "Sn": 14}, "density_g_per_cm3": 5.554, "youngs_modulus_gpa": 137.342, "mean_coordination": 5.306, "mean_bond_length_angstrom": 1.968, "formation_energy_ev_per_atom": -2.226, "bulk_modulus_gpa": 127.371, "shear_modulus_gpa": 52.012, "failures": [], "structure_from_the_learned_potential": {"cubic_cell_side_angstrom": 10.342, "positions_angstrom": {"Al": [[5.011, 8.269, 5.212], [6.174, 2.511, 2.731], [10.3, 1.41, 0.66], [2.803, 6.023, 5.413], [9.369, 3.593, 2.605], [3.503, 4.229, 0.893], [7.794, 0.194, 0.579], [6.236, 5.821, 9.951], [1.708, 2.688, 3.069], [5.255, 6.063, 6.975], [3.157, 8.656, 7.378]], "Ga": [[5.304, 9.466, 2.122], [0.017, 4.25, 5.465], [8.296, 6.141, 2.033], [7.425, 3.617, 5.184], [5.439, 0.464, 7.223], [10.039, 1.434, 5.111], [4.9, 8.219, 9.574], [0.119, 9.235, 7.626], [8.722, 9.208, 2.891], [1.92, 1.376, 6.949], [7.715, 6.571, 4.988]], "O": [[5.385, 6.642, 8.606], [1.464, 0.697, 5.148], [7.447, 3.254, 8.927], [5.135, 0.887, 2.875], [7.823, 3.21, 3.279], [8.872, 2.691, 6.033], [8.787, 8.56, 7.245], [5.919, 9.834, 5.452], [5.08, 8.049, 3.408], [10.082, 3.478, 8.535], [2.382, 7.232, 4.064], [8.785, 0.319, 4.441], [3.552, 9.413, 5.46], [4.091, 1.597, 6.263], [3.131, 2.602, 4.079], [0.251, 8.892, 3.308], [10.253, 0.72, 7.151], [7.301, 0.788, 7.167], [8.741, 7.775, 1.484], [1.113, 5.964, 7.731], [3.861, 7.2, 6.334], [1.409, 8.435, 6.567], [3.815, 2.399, 0.543], [3.412, 4.756, 6.776], [1.938, 4.051, 2.037], [5.146, 3.939, 2.17], [8.306, 8.189, 4.453], [8.686, 5.098, 5.445], [7.809, 6.116, 8.999], [7.505, 4.954, 0.846], [2.8, 9.82, 3.051], [5.087, 1.332, 8.843], [3.411, 5.934, 1.687], [7.287, 9.215, 9.784], [4.203, 5.351, 4.415], [3.02, 7.88, 9.024], [10.04, 6.05, 10.285], [1.394, 0.319, 10.34], [1.458, 7.586, 1.245], [9.004, 1.043, 9.734], [6.042, 4.494, 6.371], [9.838, 5.332, 2.7], [5.923, 2.617, 4.586], [2.528, 10.259, 7.958], [7.11, 9.753, 2.087], [6.279, 7.157, 5.934], [4.874, 9.169, 7.87], [2.378, 2.317, 8.519], [1.37, 5.2, 4.701], [7.023, 5.947, 3.369], [5.018, 4.514, 9.977], [1.21, 3.117, 6.378], [5.732, 7.055, 0.812], [4.371, 9.612, 0.454], [9.458, 10.313, 1.449], [9.68, 3.085, 0.96], [1.072, 1.365, 2.159], [0.1, 2.951, 3.928], [2.352, 4.899, 9.896], [6.833, 1.771, 1.078], [0.162, 8.433, 9.275]], "Sn": [[4.41, 3.578, 5.453], [5.784, 2.732, 10.056], [8.932, 4.464, 9.818], [3.255, 0.847, 9.699], [1.783, 4.151, 8.1], [8.656, 7.782, 9.731], [7.846, 9.602, 5.87], [1.484, 6.778, 9.614], [1.278, 9.592, 1.707], [1.686, 8.992, 4.665], [1.552, 5.983, 2.652], [8.763, 1.95, 7.987], [5.124, 6.051, 2.656], [3.874, 0.753, 4.355]]}}, "structure_relaxed_by_dft": {"cubic_cell_side_angstrom": 10.344, "positions_angstrom": {"Al": [[5.005, 8.271, 5.219], [6.178, 2.506, 2.732], [10.293, 1.406, 0.668], [2.801, 6.028, 5.413], [9.369, 3.595, 2.612], [3.499, 4.222, 0.896], [7.786, 0.194, 0.584], [6.234, 5.822, 9.952], [1.714, 2.68, 3.067], [5.239, 6.055, 6.973], [3.154, 8.653, 7.377]], "Ga": [[5.288, 9.461, 2.12], [0.02, 4.254, 5.47], [8.298, 6.149, 2.026], [7.425, 3.608, 5.191], [5.443, 0.471, 7.226], [10.05, 1.435, 5.113], [4.898, 8.22, 9.574], [0.152, 9.258, 7.644], [8.72, 9.214, 2.89], [1.945, 1.383, 6.938], [7.708, 6.57, 4.991]], "O": [[5.382, 6.636, 8.604], [1.476, 0.696, 5.138], [7.448, 3.247, 8.929], [5.139, 0.895, 2.866], [7.823, 3.203, 3.284], [8.882, 2.698, 6.038], [8.799, 8.585, 7.265], [5.914, 9.839, 5.447], [5.069, 8.044, 3.417], [10.093, 3.479, 8.537], [2.384, 7.236, 4.065], [8.783, 0.323, 4.436], [3.553, 9.414, 5.467], [4.08, 1.601, 6.271], [3.131, 2.591, 4.082], [0.256, 8.899, 3.307], [10.262, 0.735, 7.142], [7.306, 0.801, 7.159], [8.749, 7.785, 1.462], [1.117, 5.968, 7.728], [3.854, 7.202, 6.336], [1.409, 8.43, 6.561], [3.812, 2.395, 0.553], [3.421, 4.764, 6.775], [1.939, 4.046, 2.039], [5.151, 3.938, 2.173], [8.312, 8.191, 4.46], [8.688, 5.1, 5.446], [7.813, 6.121, 9.007], [7.5, 4.946, 0.841], [2.82, 9.816, 3.042], [5.084, 1.342, 8.845], [3.41, 5.928, 1.689], [7.266, 9.233, 9.777], [4.205, 5.356, 4.418], [3.014, 7.876, 9.022], [10.055, 6.032, 10.296], [1.388, 0.325, 10.339], [1.46, 7.587, 1.249], [9.007, 1.036, 9.732], [6.04, 4.49, 6.365], [9.84, 5.331, 2.706], [5.915, 2.598, 4.589], [2.505, 10.249, 7.964], [7.099, 9.738, 2.085], [6.265, 7.158, 5.938], [4.867, 9.171, 7.863], [2.394, 2.321, 8.524], [1.381, 5.198, 4.698], [7.019, 5.948, 3.367], [5.016, 4.512, 9.976], [1.227, 3.123, 6.381], [5.731, 7.059, 0.813], [4.35, 9.622, 0.45], [9.445, 10.326, 1.452], [9.683, 3.081, 0.968], [1.076, 1.352, 2.166], [0.107, 2.952, 3.926], [2.357, 4.896, 9.897], [6.833, 1.763, 1.083], [0.167, 8.441, 9.293]], "Sn": [[4.401, 3.578, 5.442], [5.785, 2.733, 10.068], [8.936, 4.464, 9.818], [3.252, 0.848, 9.701], [1.788, 4.151, 8.104], [8.646, 7.807, 9.71], [7.848, 9.609, 5.873], [1.482, 6.774, 9.619], [1.289, 9.594, 1.703], [1.694, 8.998, 4.66], [1.551, 5.984, 2.649], [8.772, 1.953, 7.99], [5.123, 6.051, 2.653], [3.898, 0.747, 4.359]]}}, "run_times": ["melt and quench on the learned potential PET-MAD-S 1.6 (with VASP's single points, to correct its pressure), 6 runs (97 to 100 atoms): 1,834 to 3,491 s each on 16 vCPUs (AMD EPYC, Intel Xeon).", "r²SCAN+rVV10 relaxation in VASP, 6 runs (97 to 100 atoms): 470 to 1,840 s each on 16 vCPUs (AMD EPYC, Intel Xeon).", "r²SCAN response to a field in VASP, 4 runs (97 atoms): 855 to 2,217 s each on 16 vCPUs (AMD EPYC, Intel Xeon).", "r²SCAN+rVV10 force constants in VASP, 4 runs (97 atoms): 1,038 to 1,513 s each on 16 vCPUs (AMD EPYC, Intel Xeon).", "r²SCAN+rVV10 elastic constants in VASP, 6 runs (97 to 100 atoms): 1,390 to 3,727 s each on 16 vCPUs (AMD EPYC, Intel Xeon).", "HSE06 levels in VASP, 4 runs (97 atoms): 227 to 609 s each on 16 vCPUs (AMD EPYC, Intel Xeon).", "r²SCAN optical spectrum in VASP, 4 runs (97 atoms): 968 to 2,102 s each on 16 vCPUs (AMD EPYC, Intel Xeon)."]}